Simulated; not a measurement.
{"formula": "CaHf2ZrN4", "space_group": "Imma", "property": "relaxed structure and formation energy", "method": {"name": "r²SCAN", "program": "dft", "known_error": "On compounds other than oxides and halides in our tests, it missed measured formation enthalpies by 0.06 eV per atom and volumes by 1.6% on average. Its competing phases and elements may have used any of our builds. Put on one zero, their energies agreed within 0.13 meV per atom in nine of ten, but about one magnetic run in fifty ended in another state."}, "notes": ["A learned potential took the relaxation's first steps, and DFT finished it. No distortion of lower symmetry was looked for, except any that an order of spins or orbitals brings, so the crystal may be unstable against one.", "The values with spin–orbit coupling rest on a further run, with no atom moved. All the others leave it out.", "The hull is built from a list of measured and predicted phases of these elements, in the same method. Most of those were relaxed by a learned potential and then loosely by DFT, which in a few left the potential's cell as it was.", "In our tests the cohesive energies of 22 transition metals missed by 0.4 eV per atom on average, and a compound carries its elements' errors in proportion.", "The states at the Fermi level are averaged over about 0.1 eV.", "A label such as Hf1 counts that element's sites, in the structure's order.", "The formation energy is relative to fcc Ca, hcp Hf, ω-Zr (lower in r²SCAN than its usual form) and N₂ molecules.", "Our list of phases has no other structure of this formula, so none was compared."], "values": {"formation_energy_eV_per_atom": -1.864, "energy_above_hull_meV_per_atom": 30, "cohesive_energy_eV_per_atom": 6.82, "band_gap_eV": 0.0, "states_at_fermi_level_per_eV_per_atom": 0.2, "unenhanced_sommerfeld_coefficient_mJ_per_K2_per_mol_of_atoms": 0.48, "density_g_per_cm3": 9.23, "volume_Å3_per_atom": 12.24, "magnetic_order": "none", "formation_energy_with_spin_orbit_eV_per_atom": -1.862, "band_gap_with_spin_orbit_eV": 0.0, "states_at_fermi_level_with_spin_orbit_per_eV_per_atom": 0.2, "dimensions_of_bonding": 3, "is_polar": false, "nearest_neighbours_Å": {"Hf–N": 2.22, "Zr–N": 2.33, "Ca–N": 2.37}, "neighbours": {"Ca": "6 N (2 at 2.37 and 4 at 2.40 Å) [CaN₆ octahedron, angles 85 to 95°]", "Hf1": "6 N at 2.28 Å, 2 Zr at 3.25 Å, 4 Ca at 3.26 Å and 6 Hf (4 at 3.26 and 2 at 3.28 Å) [HfN₆ octahedron, angles 86 to 94°]", "Hf2": "6 N (4 at 2.22 and 2 at 2.23 Å), 6 Hf (2 at 3.25 and 4 at 3.26 Å) and 4 Zr at 3.26 Å [HfN₆ octahedron, angles 86 to 94°]", "Zr": "6 N (2 at 2.33 and 4 at 2.34 Å), 6 Hf (2 at 3.25 and 4 at 3.26 Å), 4 Ca at 3.26 Å and 2 Zr at 3.28 Å [ZrN₆ octahedron, angles 86 to 94°]", "N1": "3 Hf (2 at 2.22 and 1 at 2.28 Å), 1 Zr at 2.33 Å and 2 Ca at 2.40 Å", "N2": "3 Hf (1 at 2.23 and 2 at 2.28 Å), 2 Zr at 2.34 Å and 1 Ca at 2.37 Å"}, "shortest_distances_of_other_pairs_Å": {"Ca–Ca": 3.25}, "lowest_mixture_of_other_formulas": [{"formula": "CaHfN2", "space_group": "R-3m", "share_of_atoms": 0.5, "formation_energy_eV_per_atom": -1.818, "structure_is_from": "the Materials Project"}, {"formula": "HfZrN2", "space_group": "P6_3/mmc", "share_of_atoms": 0.5, "formation_energy_eV_per_atom": -1.97, "structure_is_from": "Alexandria"}], "energy_above_that_mixture_meV_per_atom": 30}, "structure": {"cell": {"a": 6.491, "b": 6.556, "c": 9.202}, "sites": [["Ca", "4c", 0.25, 0.25, 0.25], ["Hf", "4a", 0, 0, 0], ["Hf", "4d", 0.25, 0.25, 0.75], ["Zr", "4b", 0, 0, 0.5], ["N", "8h", 0, 0.0198, 0.7524], ["N", "8i", 0.2438, 0.25, 0.9921]], "relaxed_in": "r²SCAN", "before_relaxation": {"source": "a calculated one from the Alexandria database", "space_group": "Imma", "cell": {"a": 6.514, "b": 6.588, "c": 9.243}, "sites": [["Ca", "4c", 0.25, 0.25, 0.25], ["Hf", "4a", 0, 0, 0], ["Hf", "4d", 0.25, 0.25, 0.75], ["Zr", "4b", 0, 0, 0.5], ["N", "8h", 0, 0.02, 0.7534], ["N", "8i", 0.2425, 0.25, 0.9921]]}}, "notes_on_the_results": {"notes": ["Through its 6 N, Ca shares edges with 2 Ca, 6 Hf and 4 Zr, and corners with 6 Hf. Through its 6 N, Hf1 shares edges with 4 Ca, 6 Hf and 2 Zr, and corners with 6 Zr. Through its 6 N, Hf2 shares edges with 2 Ca, 6 Hf and 4 Zr, and corners with 6 Ca. Through its 6 N, Zr shares edges with 4 Ca, 6 Hf and 2 Zr, and corners with 6 Hf.", "No lower state came from starting with parallel or opposed spins."]}, "run_times": {"relaxation_and_ground_state": ["The learned potential PET-MAD, first guess at the structure, which DFT may not use (16 atoms): 10 s on 4 vCPUs (AMD EPYC).", "r²SCAN single point, 3 runs (16 atoms): from 15 s (192 k-points, light settings) to 16 s (6×6×6 k-mesh, light settings) on 4 vCPUs (AMD EPYC), summing to 47 s.", "r²SCAN single point, 9 runs: from 10 s (16 atoms, 192 k-points, spin-polarised, light settings) to 55 s (32 atoms, 96 k-points, spin-polarised, light settings) on 16 vCPUs (AMD EPYC), summing to 3.3 min.", "r²SCAN relaxation, 2 runs (16 atoms): 11 s (192 k-points, 5 steps) and 20 s (8×8×8 k-mesh, 4 steps) on 16 vCPUs (AMD EPYC).", "r²SCAN single point with band energies (16 atoms, 6×6×6 k-mesh, bands at 176 k-points): 19 s on 16 vCPUs (AMD EPYC).", "r²SCAN single point with density of states (16 atoms, 5×5×5 k-mesh, 10×10×10 k-mesh for the density of states): 18 s on 16 vCPUs (AMD EPYC).", "r²SCAN+SOC single point with density of states (16 atoms, 5×5×5 k-mesh, 10×10×10 k-mesh for the density of states): 60 s on 16 vCPUs (AMD EPYC).", "Together these used 90 vCPU-minutes."]}}